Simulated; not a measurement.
{"formula": "PbSn3Te4", "space_group": "Cmmm", "property": "point defect", "of": {"defect": "Te vacancy", "site": ["Te", "4h", 0.2554, 0, 0.5]}, "method": {"name": "r²SCAN+rVV10 supercell at one k-point, searched from several starting structures in PBEsol, corrected for its size, and set against HSE06's band edges", "program": "VASP 6.6.1, with our DFT code for the band edges and the permittivity, and pydefect 0.10.1 for the correction", "known_error": "Seven anion vacancies' levels were 0.6 eV from measured ones on average; formation energies were 0.5 eV off for Schottky and Frenkel pairs, nearly all in halides, and a like calculation of neutral oxygen vacancies was 0.8 eV off."}, "notes": ["The remaining notes are on the crystal's structure and ground state.", "Without spin–orbit coupling, the gap in r²SCAN+rVV10 of a compound of Pb, Bi or Po can be far wider than the real one, as it is in PbTe and Bi₂Te₃.", "With spin–orbit coupling a gap in r²SCAN+rVV10 is usually too narrow, so it needn't be nearer the real one than the gap without."], "caution": "Some of these results are doubtful; see the notes after them.", "values": {"stable_charges": null, "transition_levels": null, "formation_energy_with_fermi_level_at_valence_band_top_eV": null, "formation_energy_with_fermi_level_in_mid_gap_eV": null}, "structure": {"cell": {"a": 9.016, "b": 12.749, "c": 4.507}, "sites": [["Pb", "2a", 0, 0, 0], ["Sn", "2b", 0.5, 0, 0], ["Sn", "4f", 0.25, 0.25, 0.5], ["Te", "4h", 0.2554, 0, 0.5], ["Te", "4i", 0, 0.2526, 0]], "relaxed_in": "r²SCAN+rVV10", "starting_structure": "a calculated one from the Alexandria database"}, "ground_state": {"method": "r²SCAN+rVV10", "program": "our DFT code", "energy_above_hull_meV_per_atom": 5, "magnetic_order": "none"}, "notes_on_the_results": {"notes": ["Charges from +2 to 0 were calculated, in a supercell of 48 atoms whose images lie 11.9 Å apart. There, at one mean-value k-point, away from Γ, VASP relaxed eight defect structures with PBEsol, and then, with r²SCAN+rVV10, the best at each charge that the defect held. A relaxation stops, often at its first step in the second functional, once it is predicted to gain under 4 meV more in the first or 8 meV in the second, and that gain is counted. One that runs out of steps may have up to 50 meV left. The size correction (after Kumagai and Oba) uses a static permittivity taken as over 200. In our DFT code's perturbation theory with r²SCAN a polar vibration is imaginary, at 34i cm⁻¹, perhaps only for want of k-points, and that vibration is taken as real and very soft. That functional gives this crystal a direct gap of only 0.13 eV, so the permittivity is a rough one, from a coarse k-mesh that avoids the points of high symmetry. Of two sites it is on the one that is lowest at a charge of +2, by 0.03 eV in PBEsol. Its other charges were started only there, and on another site its levels may differ.", "The band edges are HSE06's, by our DFT code, 0.2 eV apart. Aligned by the mean electrostatic potential, HSE06's valence-band top lies 0.12 eV below r²SCAN+rVV10's, and its conduction-band bottom 0.02 eV above r²SCAN+rVV10's, whose gap is 0.10 eV with the supercell's settings. Spin–orbit coupling is left out, and may narrow that gap by up to about 1 eV. Unless it is said below, a deep level stays put while those edges move, so its depth changes by that edge's shift.", "The defect's levels aren't settled, since the perfect crystal itself gains by the distortion that the defect sets off.", "What follows is what came out all the same, and none of it is settled. Started from the distortion around one of the defect's states, the perfect supercell falls by 0.21 eV in PBEsol, and each state's energy may hold a gain of that kind. The states that are counted give no level in the gap.", "At a charge of 0, its 4 nearest Sn (at first 3.15 to 3.19 Å away) move by up to 0.3 Å outwards and 0.2 Å inwards, and its 2 nearest Pb (at first 3.22 Å away) move about 0.75 Å inwards.", "At a charge of +2 it can rearrange, but the best such structure that was found misses being stable by 0.52 eV where it comes nearest: its 4 nearest Sn (at first 3.15 to 3.19 Å away) move by up to 0.2 Å outwards and 0.2 Å inwards, and its 2 nearest Pb (at first 3.22 Å away) move by 0.1 to 0.5 Å outwards.", "Formation energy, not settled: 1.04 eV with the Fermi level in mid-gap (1.04 eV at the valence-band top and 1.04 eV at the conduction-band bottom), under the conditions of growth that favour the defect most, with a chemical potential, counted from the element at 0 K, of −0.57 eV for Te, in equilibrium with elemental Sn and solid PbTe from the Materials Project. Under the conditions that favour it least, it costs 0.50 eV more. These energies put the crystal 5 meV per atom above its competing phases of other formulas, which is within the functional's error, so it is taken as level with them, which narrows the chemical potentials' range or fixes them.", "No run was made at a negative charge, since the search stops where PBEsol shows no level of the defect's own for more electrons, so such a state isn't ruled out."]}, "run_times": {"this_property": ["Our DFT code, r²SCAN single point, 2 runs (8 atoms): 5 s (32 k-points) and 10 s (128 k-points) on 4 vCPUs (AMD EPYC).", "Our DFT code, r²SCAN single point with band energies (8 atoms, 96 k-points, bands at 102 k-points): 9 s on 16 vCPUs (AMD EPYC).", "Our DFT code, r²SCAN single point with band energies, 3 runs (8 atoms): from 7 s (105 k-points, bands at 4 k-points) to 10 s (96 k-points, bands at 17 k-points) on 4 vCPUs (AMD EPYC), summing to 25 s.", "Our DFT code, HSE06 single point with band energies, 4 runs (8 atoms, 54 k-points): from 57 s (bands at 2 k-points) to 1.8 min (bands at 4 k-points) on 16 vCPUs, summing to 6.0 min.", "Our DFT code, r²SCAN DFPT permittivity and Born charges with their ground state (8 atoms, 45 k-points): 1.9 min on 16 vCPUs (AMD EPYC).", "Our DFT code, r²SCAN DFPT Γ-point phonons with their ground state (8 atoms, 45 k-points): 4.2 min on 16 vCPUs (AMD EPYC).", "pydefect, finite-size charge corrections, 7 runs: 2 to 3 s each on 4 vCPUs, summing to 15 s.", "Its runs, timed or not, include those on the perfect crystal, and any on an element, but not those behind its hull of competing phases."]}}